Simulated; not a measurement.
{"formula": "SrPbMn2Cl8", "space_group": "I-4m2", "property": "band gap", "method": {"name": "HSE06, without phonons or spin–orbit coupling, but for the values that name the coupling", "program": "dft", "known_error": "In our tests on 44 magnetic insulators of 3d metals, HSE06 missed the measured gap, mostly an edge of absorption, by 0.7 eV on average, and was usually too wide."}, "notes": ["Excitations within a partly filled d shell can absorb light far below this gap.", "That is with the moments along c, and is only an estimate, since a magnet's band edges may be other states in the two methods.", "Coordinates of k are in the reciprocal axes of the conventional cell.", "The remaining notes are on the crystal's structure and ground state.", "r²SCAN+U+rVV10 can choose the wrong magnetic order, or give one to a crystal that really has none."], "structure": {"cell": {"a": 9.207, "c": 8.392}, "sites": [["Sr", "2a", 0, 0, 0], ["Pb", "2c", 0, 0.5, 0.25], ["Mn", "2b", 0, 0, 0.5], ["Mn", "2d", 0, 0.5, 0.75], ["Cl", "8i", 0.1873, 0, 0.691], ["Cl", "8i", 0.3122, 0, 0.0597]], "relaxed_in": "r²SCAN+U+rVV10 (U = 1.7 eV on Mn)", "starting_structure": "a calculated one from the Alexandria database"}, "values": {"band_gap_eV": 4.74, "gap_type": "direct", "valence_top_at": "zone-boundary point k = (0.5, 0.5, 0)", "conduction_bottom_at": "zone-boundary point k = (0.5, 0.5, 0)", "least_direct_gap_eV": 4.74, "band_gap_with_spin_orbit_eV": 3.88, "sizes_of_the_largest_moments_within_atomic_spheres_μB": {"Mn": 4.33}}, "ground_state": {"method": "r²SCAN+U+rVV10", "program": "dft", "energy_above_hull_meV_per_atom": 85, "band_gap_eV": 4.11, "band_gap_with_spin_orbit_eV": 3.25, "magnetic_order": "ferrimagnetic"}, "notes_on_the_results": {"notes": ["Both edges belong to the spin of the positive moments.", "The gap with spin–orbit coupling is HSE06's, less the 0.86 eV that the coupling takes from the gap in r²SCAN+U+rVV10 on this structure.", "The remaining notes are on the crystal's structure and ground state.", "Its opposed Mn moments are equal, as in an antiferromagnet, and it counts as ferrimagnetic only because no symmetry relates their sites."]}, "run_times": {"this_property": ["HSE06 single point with band energies (12 atoms, 3×3×3 k-mesh, bands at 6 k-points, spin-polarised): 24 s on 16 vCPUs (AMD EPYC)."]}}